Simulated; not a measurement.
{"formula": "CsAs", "space_group": "P-62m", "property": "effective masses", "method": {"name": "r²SCAN+rVV10 without spin–orbit coupling or phonons, as the bare bands' conductivity masses, averaged over each edge's carriers at 300 K", "program": "The DFT code and BoltzTraP2 26.3.1"}, "notes": ["A carrier's mass is the harmonic mean over directions.", "The distance to the next band is the least at one k-point, among the states within 0.1 eV of the edge.", "Coordinates of k are in the reciprocal axes of the conventional cell.", "The remaining notes are on the crystal's structure and ground state.", "A real form can lie above another if it is made at high pressure or temperature. DFT can also misrank two forms, as r²SCAN puts rutile above anatase, and hcp Co above bcc."], "caution": "Some of these results are doubtful; see the notes after them.", "values": {"electron_mass_mₑ": 1.2, "electron_masses_by_direction_mₑ": {"in the ab plane": 1.2, "along c": 1.4}, "electron_density_of_states_mass_mₑ": 2.7, "effective_density_of_conduction_states_at_300_K_per_cm3": 1.1e+20, "conduction_bottom_at": "near k = (0.2, 0, 0)", "distance_to_the_next_conduction_band_eV": 0.02, "hole_mass_mₑ": 0.94, "hole_masses_by_direction_mₑ": {"in the ab plane": 1.2, "along c": 0.65}, "hole_density_of_states_mass_mₑ": 1.8, "effective_density_of_valence_states_at_300_K_per_cm3": 6e+19, "valence_top_at": "M", "distance_to_the_next_valence_band_eV": 0.02}, "structure": {"cell": {"a": 12.114, "c": 10.5}, "sites": [["Cs", "2e", 0, 0, 0.1782], ["Cs", "4h", "1/3", "2/3", 0.1784], ["Cs", "6i", 0.3015, 0, 0.2683], ["Cs", "6i", 0.6291, 0, 0.316], ["As", "3f", 0.5337, 0, 0], ["As", "3g", 0.8834, 0, 0.5], ["As", "6j", 0.1176, 0.7695, 0], ["As", "6k", 0.2236, 0.5435, 0.5]], "relaxed_in": "r²SCAN+rVV10", "starting_structure": "a measured one from the Crystallography Open Database"}, "ground_state": {"method": "r²SCAN+rVV10", "program": "dft", "energy_above_hull_meV_per_atom": 24, "magnetic_order": "none"}, "notes_on_the_results": {"notes": ["The gap of these bands, 0.69 eV, is well under HSE06's with spin–orbit coupling, 1.20, so their edges may be other states than the real ones, or have other shapes.", "The remaining notes are on the crystal's structure and ground state.", "The crystal lies 24 meV per atom above another structure of this formula, one built by analogy with a form of CsSb, in space group P2_1/c.", "At its size, the gap in r²SCAN+rVV10 is typically 20 to 40% too narrow, by our tests, and can be under half the real one."], "on_the_method": {"known_error": "These bands' gap is far from HSE06's, which our tests don't cover, and a light band's mass can then be off by a factor of two or more."}}, "run_times": {"this_property": ["r²SCAN+rVV10 single point with band energies, 7 runs (36 atoms, 3×3×3 k-mesh): from 17 s (bands at 1 k-point) to 9.2 min (bands at 320 k-points) on 16 vCPUs, summing to 25 min.", "BoltzTraP2, band interpolation and Boltzmann transport (36 atoms, 13 bands, 283 irreducible k-points): 4 s on 4 vCPUs (AMD EPYC).", "Together these used 6.8 vCPU-hours."]}}